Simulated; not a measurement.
{"material": "amorphous SiO₂/largely crystalline HfO₂ with an oxide layer of Ba, at 3.6×10¹⁴ cations/cm²", "family": "thinner and thicker dipole layers between amorphous silica and largely crystalline hafnia", "design": {"dopant": "Ba", "codopant": null, "share": 50, "cations": 4}, "added_cations_1e14_per_cm2": {"Ba": 3.63}, "method": "Learned potentials made this structure. NEP89 quenched the two films, and PET-MAD relaxed them, and then, with every mass set to 25 u, melted the middle of the stack at 5000 K, held it at 3200 K for 4.5 ps, cooled it to 1400 K in 9 ps and then to 100 K, and relaxed it. r²SCAN at 500 eV (PAW, Γ point, dipole correction) then relaxed it for up to 12 steps, towards 0.12 eV/Å. Atoms tagged 0 stayed where the potentials put them, and those tagged 2 moved as one body. The undoped stacks' and crystalline oxides' values were calculated beforehand in the DFT code, with the same PAW files. A threshold shift is the vacuum step of a blank, which is the same stack with a layer of HfO₂, less this stack's. The blank's layer has as many cations as this one. What HSE06 adds to the blank is taken from a blank with eight. No cell was tested for whether bonds still join the silica to the hafnia.", "check_against_measurements": "At this dose the method failed its check. With La, Al and Y, mean shifts from the blank were 0.165 V off, where predicting no shift gives 0.166, though the three came out in the measured order. From the stack with no layer, which wasn't the check's zero, they were 0.05 V off. The measured values were interpolated or scaled from other doses, and the other elements and quantities are unchecked at this one. No measured shift was compared for Ba.", "limits": "There is no silicon channel, gate metal or fixed charge, and the layer was put at the interface by hand. The potentials have no explicit long-range electrostatics. PET-MAD's energies favour large dipoles more than r²SCAN's do, so it probably exaggerates differences between layers. The slab's free faces can set its gap. The melt's height is fixed by an assumed volume for each oxide, which the added thickness mostly repeats.", "note": "This is one small glass. Its step scatters from glass to glass by 0.6 to 1.2 V, depending on the layer, so only the mean of many is a prediction. A state's shares are as the DFT code divides it among the atoms, and another division would give other shares.", "zero_of_the_shifts": "The blank only adds HfO₂ to HfO₂, which should shift nothing, yet its vacuum step lies 0.21 ± 0.05 V from that of the stack with no layer, for an unknown cause. So the zero of these shifts is unsure by about that much, and those from the blank were mostly more negative than the measured ones.", "threshold_shift_of_all_cells_V": {"mean": -0.871, "standard_error": 0.087, "cells": 127, "mean_from_the_stack_with_no_layer": -0.658}, "r2SCAN": {"vacuum_step_hafnia_less_silica_eV": 0.486, "slab_gap_eV": 3.581, "highest_filled_state_shares": {"O": 0.95, "Si": 0.0, "Hf": 0.05, "Ba": 0.0}, "lowest_empty_state_shares": {"O": 0.69, "Si": 0.29, "Hf": 0.0, "Ba": 0.01}, "threshold_shift_V": -1.857, "largest_force_left_eV_per_angstrom": 0.12, "dopants": {"Ba": {"effective_coordination_number": 7.12, "oxygen_bond_angstrom": 2.813, "share_of_its_oxygens_on_Si": 0.58, "share_of_its_oxygens_on_Hf": 0.54}}, "Si_O_Si_bridges": 42, "oxygens_on_one_Si": 11, "O_O_bonds": 0}, "structure_from_the_learned_potentials": {"cell_angstrom": [10.5, 10.5, 28.0], "elements": "O O O O O O O O O Si O O Si Si O Si Si Si O O O O O O O Si O O O O O Si O O O O O O O O O O Si Si Si O Si O O O Si O O O Si Si O O Si Si Si O Si O Si Si O O Si O Si Si O Hf O O O O O O O Hf Hf O O O Hf Hf O Hf O O O Hf Hf O Hf O O O Hf O O O O O O Hf O O O O Hf O O Hf O Hf Hf O O O O Hf O Hf O O O O O Hf O Hf Hf O Hf Hf O Hf O Hf O O Ba Ba O Ba O O Ba O", "tags": "10010001001010111010110111011000110111100011001000000010111011111011000022212112122111212112221111111212121121222111112212211211122222122122212211111111", "positions_angstrom": [[3.994, 0.678, 9.866], [7.977, 2.748, 6.861], [0.426, 9.484, 7.443], [0.979, 2.43, 12.609], [2.584, 2.646, 5.733], [4.185, 0.449, 6.194], [9.515, 9.741, 5.256], [1.712, 5.69, 9.926], [2.039, 4.202, 7.76], [7.746, 1.691, 8.056], [8.685, 8.394, 11.816], [6.371, 1.012, 7.599], [2.247, 0.495, 9.32], [0.568, 9.525, 5.817], [9.172, 6.935, 14.132], [5.198, 4.732, 9.646], [1.9, 5.965, 11.559], [9.56, 9.828, 8.231], [8.008, 0.23, 11.113], [1.297, 8.131, 5.319], [8.629, 5.896, 10.172], [2.638, 9.406, 9.148], [8.597, 4.931, 5.619], [5.46, 7.33, 12.62], [7.704, 2.293, 9.59], [4.502, 2.023, 10.772], [0.085, 3.268, 6.231], [5.252, 5.351, 14.235], [5.228, 5.143, 11.23], [8.351, 9.051, 7.475], [9.152, 0.88, 8.061], [5.559, 10.349, 6.852], [9.677, 1.512, 14.172], [7.343, 5.43, 12.66], [2.138, 6.81, 7.495], [1.254, 1.206, 10.246], [9.828, 9.459, 9.757], [5.915, 1.679, 11.464], [2.438, 4.545, 12.12], [9.245, 4.48, 8.203], [2.243, 1.184, 7.886], [7.773, 6.522, 7.57], [5.784, 5.747, 12.742], [4.208, 8.199, 12.121], [9.147, 3.828, 6.695], [1.614, 5.299, 5.436], [2.45, 3.128, 12.92], [8.038, 7.598, 5.234], [1.598, 0.23, 5.484], [6.657, 4.666, 8.83], [1.607, 3.85, 6.241], [4.051, 5.562, 8.753], [10.165, 6.702, 6.599], [6.602, 9.758, 5.712], [7.488, 1.727, 11.119], [1.216, 6.734, 6.16], [10.395, 10.413, 12.221], [3.84, 9.419, 13.032], [4.248, 9.483, 9.392], [2.69, 1.112, 6.316], [8.595, 2.708, 13.863], [2.883, 7.189, 11.909], [9.282, 9.74, 11.27], [4.742, 8.62, 10.599], [0.471, 0.991, 13.306], [8.066, 5.465, 8.751], [4.618, 3.183, 9.67], [8.314, 2.631, 12.18], [8.619, 6.443, 6.198], [5.19, 9.317, 8.084], [2.451, 5.576, 8.508], [8.099, 9.102, 5.863], [5.527, 3.852, 20.949], [4.058, 7.352, 22.336], [2.762, 2.105, 22.711], [8.956, 1.319, 17.663], [5.204, 9.102, 22.762], [1.106, 1.645, 19.099], [1.591, 0.473, 14.27], [8.057, 3.853, 20.759], [6.767, 2.595, 18.925], [6.644, 5.602, 21.24], [1.393, 2.105, 21.236], [3.753, 2.033, 18.341], [5.838, 3.627, 16.777], [1.223, 9.147, 19.207], [1.395, 9.104, 21.234], [8.936, 6.526, 12.221], [10.456, 2.102, 22.763], [2.688, 0.242, 18.437], [7.426, 6.422, 16.555], [2.763, 9.106, 22.709], [2.761, 5.608, 22.71], [4.058, 0.352, 22.339], [8.345, 4.254, 18.768], [5.525, 7.265, 18.015], [4.913, 3.552, 18.523], [4.088, 5.28, 17.747], [1.652, 5.898, 19.174], [3.526, 2.236, 12.011], [5.426, 6.035, 16.211], [2.808, 7.354, 20.752], [0.121, 6.324, 16.448], [5.202, 5.601, 22.762], [3.648, 10.329, 16.658], [8.012, 5.605, 22.716], [9.314, 5.953, 18.799], [7.282, 2.042, 16.804], [0.277, 3.854, 20.95], [4.855, 7.896, 15.769], [0.278, 7.354, 20.949], [10.456, 9.104, 22.762], [9.308, 7.353, 22.342], [8.714, 3.829, 16.879], [0.992, 0.086, 17.155], [7.628, 7.401, 18.586], [6.779, 5.414, 19.136], [0.443, 7.207, 18.218], [4.056, 3.851, 22.34], [8.058, 0.353, 20.757], [6.768, 9.117, 19.058], [8.014, 2.105, 22.717], [8.059, 7.352, 20.758], [10.168, 0.101, 18.619], [2.284, 7.602, 17.351], [6.645, 2.104, 21.242], [3.958, 9.134, 18.886], [6.318, 0.348, 16.591], [2.833, 3.094, 14.436], [2.807, 0.354, 20.753], [5.53, 0.354, 20.95], [9.31, 0.352, 22.34], [0.279, 0.353, 20.946], [1.393, 5.605, 21.236], [3.476, 7.052, 18.748], [5.204, 2.102, 22.766], [6.646, 9.103, 21.239], [5.263, 9.265, 17.319], [5.532, 7.352, 20.949], [9.308, 3.853, 22.343], [8.013, 9.106, 22.715], [9.044, 5.646, 15.555], [2.805, 3.854, 20.755], [10.455, 5.604, 22.764], [4.566, 1.024, 14.481], [0.007, 3.42, 10.368], [9.324, 4.098, 14.206], [0.972, 2.561, 16.334], [9.329, 8.587, 18.223], [0.394, 6.086, 12.041], [2.128, 8.632, 15.026], [7.303, 2.318, 14.73]]}, "structure_after_r2SCAN": {"cell_angstrom": [10.5, 10.5, 28.0], "elements": "O O O O O O O O O Si O O Si Si O Si Si Si O O O O O O O Si O O O O O Si O O O O O O O O O O Si Si Si O Si O O O Si O O O Si Si O O Si Si Si O Si O Si Si O O Si O Si Si O Hf O O O O O O O Hf Hf O O O Hf Hf O Hf O O O Hf Hf O Hf O O O Hf O O O O O O Hf O O O O Hf O O Hf O Hf Hf O O O O Hf O Hf O O O O O Hf O Hf Hf O Hf Hf O Hf O Hf O O Ba Ba O Ba O O Ba O", "tags": "10010001001010111010110111011000110111100011001000000010111011111011000022212112122111212112221111111212121121222111112212211211122222122122212211111111", "positions_angstrom": [[3.929, 0.597, 9.872], [7.977, 2.748, 6.861], [0.426, 9.484, 7.443], [0.925, 2.251, 12.532], [2.584, 2.646, 5.733], [4.185, 0.449, 6.194], [9.515, 9.741, 5.256], [1.666, 5.658, 9.899], [2.039, 4.202, 7.76], [7.746, 1.691, 8.056], [8.539, 8.327, 11.855], [6.371, 1.012, 7.599], [2.205, 0.411, 9.283], [0.568, 9.525, 5.817], [9.025, 6.68, 14.155], [5.173, 4.639, 9.56], [1.833, 5.912, 11.53], [9.56, 9.828, 8.231], [7.856, 0.035, 10.824], [1.297, 8.131, 5.319], [8.646, 5.909, 10.15], [2.63, 9.334, 9.08], [8.597, 4.931, 5.619], [5.49, 7.096, 12.537], [7.665, 2.292, 9.565], [4.454, 1.985, 10.705], [0.085, 3.268, 6.231], [5.173, 4.879, 13.949], [5.143, 4.95, 11.138], [8.351, 9.051, 7.475], [9.152, 0.88, 8.061], [5.559, 10.349, 6.852], [9.72, 1.266, 14.183], [7.336, 5.217, 12.475], [2.138, 6.81, 7.495], [1.124, 1.066, 10.152], [9.789, 9.304, 9.716], [5.859, 1.597, 11.374], [2.218, 4.437, 12.073], [9.245, 4.48, 8.203], [2.243, 1.184, 7.886], [7.773, 6.522, 7.57], [5.772, 5.497, 12.589], [4.259, 8.019, 12.077], [9.147, 3.828, 6.695], [1.614, 5.299, 5.436], [2.344, 3.028, 12.875], [8.038, 7.598, 5.234], [1.598, 0.23, 5.484], [6.657, 4.666, 8.83], [1.607, 3.85, 6.241], [4.051, 5.562, 8.753], [10.165, 6.702, 6.599], [6.602, 9.758, 5.712], [7.42, 1.55, 11.008], [1.216, 6.734, 6.16], [10.246, 10.328, 12.112], [3.889, 9.237, 12.975], [4.228, 9.41, 9.385], [2.69, 1.112, 6.316], [8.537, 2.313, 13.748], [2.922, 7.032, 11.875], [9.152, 9.608, 11.186], [4.73, 8.481, 10.538], [0.458, 0.798, 13.214], [8.066, 5.465, 8.751], [4.596, 3.082, 9.527], [8.363, 2.276, 12.075], [8.619, 6.443, 6.198], [5.19, 9.317, 8.084], [2.451, 5.576, 8.508], [8.099, 9.102, 5.863], [5.248, 3.143, 20.608], [3.778, 6.643, 21.996], [2.482, 1.396, 22.37], [8.761, 0.769, 17.446], [4.924, 8.393, 22.421], [0.866, 0.961, 18.786], [1.638, 0.216, 14.052], [7.777, 3.144, 20.418], [6.503, 1.916, 18.566], [6.364, 4.893, 20.899], [1.113, 1.396, 20.896], [3.439, 1.424, 17.947], [5.539, 2.886, 16.398], [0.967, 8.458, 18.86], [1.115, 8.395, 20.893], [8.87, 6.463, 12.229], [10.176, 1.393, 22.422], [2.442, -0.425, 18.115], [7.151, 5.834, 16.282], [2.483, 8.398, 22.368], [2.481, 4.899, 22.369], [3.778, -0.357, 21.998], [8.122, 3.57, 18.467], [5.259, 6.609, 17.726], [4.671, 2.885, 18.167], [3.843, 4.614, 17.445], [1.404, 5.194, 18.838], [3.464, 2.234, 11.919], [5.165, 5.427, 15.949], [2.528, 6.645, 20.411], [0.014, 5.451, 16.219], [4.922, 4.892, 22.421], [3.454, 9.71, 16.364], [7.732, 4.896, 22.375], [9.062, 5.279, 18.468], [7.096, 1.391, 16.519], [-0.002, 3.146, 20.609], [4.584, 7.266, 15.478], [-0.001, 6.645, 20.608], [10.176, 8.395, 22.421], [9.028, 6.644, 22.001], [8.445, 3.238, 16.553], [0.771, -0.55, 16.812], [7.381, 6.731, 18.267], [6.525, 4.705, 18.783], [0.223, 6.52, 17.91], [3.776, 3.142, 21.999], [7.778, -0.355, 20.416], [6.528, 8.448, 18.718], [7.734, 1.396, 22.376], [7.779, 6.644, 20.417], [9.93, -0.595, 18.254], [2.043, 6.949, 17.028], [6.365, 1.395, 20.901], [3.718, 8.474, 18.56], [6.141, -0.296, 16.275], [2.679, 2.989, 14.4], [2.527, -0.355, 20.412], [5.25, -0.355, 20.609], [9.03, -0.357, 22.0], [-0.001, -0.355, 20.605], [1.113, 4.896, 20.895], [3.239, 6.41, 18.431], [4.924, 1.394, 22.426], [6.366, 8.394, 20.898], [5.045, 8.623, 16.989], [5.252, 6.644, 20.608], [9.028, 3.144, 22.002], [7.733, 8.397, 22.374], [8.832, 5.148, 15.354], [2.525, 3.145, 20.414], [10.175, 4.895, 22.423], [4.334, 0.83, 14.454], [-0.067, 3.334, 10.403], [9.165, 3.773, 13.947], [0.859, 2.291, 16.389], [9.091, 7.897, 17.832], [0.361, 6.206, 12.038], [1.944, 8.253, 14.783], [7.212, 1.785, 14.457]]}, "run_times": ["melt and quench of 2 cells with the learned potential PET-MAD, 64 runs (152 atoms): 2,449 to 5,325 s each on 4 vCPUs (AMD EPYC, Intel Xeon).", "r²SCAN relaxation, 127 runs (152 atoms): 85 to 1,193 s each on 16 vCPUs (AMD EPYC, Intel Xeon).", "HSE06 single point, 4 runs (152 atoms): 328 to 542 s each on 16 vCPUs (AMD EPYC)."]}